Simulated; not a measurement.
{"formula": "CoRh5Pt6", "space_group": "Immm", "property": "relaxed structure and formation energy", "method": {"name": "r²SCAN", "program": "dft", "known_error": "On magnetic metals in our tests, it missed measured formation enthalpies by 0.08 eV per atom and volumes by 2% on average. Its competing phases and elements may have used any of our builds. Put on one zero, their energies agreed within 0.13 meV per atom in nine of ten, but about one magnetic run in fifty ended in another state."}, "notes": ["A learned potential took the relaxation's first steps, and DFT finished it. No distortion of lower symmetry was looked for, except any that an order of spins or orbitals brings, so the crystal may be unstable against one.", "The values with spin–orbit coupling rest on a further run, with no atom moved and the spins started along c. All the others leave it out.", "The hull is built from a list of measured and predicted phases of these elements, in the same method. Most of those were relaxed by a learned potential and then loosely by DFT, which in a few left the potential's cell as it was.", "In our tests the cohesive energies of 22 transition metals missed by 0.4 eV per atom on average, and a compound carries its elements' errors in proportion.", "The states at the Fermi level are averaged over about 0.1 eV.", "A label such as Rh1 counts that element's sites, in the structure's order.", "The formation energy is relative to ferromagnetic fcc Co (lower in r²SCAN than its usual form), fcc Rh and fcc Pt.", "Our list of phases has no other structure of this formula, so none was compared.", "r²SCAN puts the magnetic metals Cr, Fe and Co too low in energy beside many of their compounds, so one that has been made can seem unstable, most of all where that element is among its competing phases. In our tests, the formation energies of CoSb, Co₂P, Zr₂Co, HfCo₂, FeGe, FeSi and Cr₃Si lay about 0.1 to 0.2 eV per atom above measured ones, but those of Pt's alloys with Cr or Fe (CrPt₃, FePt, FePt₃ and Fe₃Pt) lay about as far below.", "The magnetic orders were compared without spin–orbit coupling, which is strong on Rh, and can change which is lowest.", "r²SCAN can give a metal moments that are too large, or that the real one lacks, and can choose the wrong order."], "values": {"formation_energy_eV_per_atom": -0.045, "energy_above_hull_meV_per_atom": 18, "cohesive_energy_eV_per_atom": 5.55, "band_gap_eV": 0.0, "states_at_fermi_level_per_eV_per_atom": 1.25, "unenhanced_sommerfeld_coefficient_mJ_per_K2_per_mol_of_atoms": 2.96, "density_g_per_cm3": 16.76, "volume_Å3_per_atom": 14.4, "magnetic_order": "ferromagnetic", "kind_of_order_is_decided_in_this_method": true, "net_moment_μB_per_formula_unit": 7.28, "formation_energy_with_spin_orbit_eV_per_atom": -0.048, "band_gap_with_spin_orbit_eV": 0.0, "states_at_fermi_level_with_spin_orbit_per_eV_per_atom": 1.27, "dimensions_of_bonding": 3, "is_polar": false, "nearest_neighbours_Å": {"Rh–Pt": 2.68, "Co–Pt": 2.7, "Rh–Rh": 2.7}, "neighbours": {"Co": "8 Pt (4 at 2.70 and 4 at 2.71 Å) and 4 Rh at 2.71 Å [cuboctahedron]", "Rh1": "4 Rh at 2.70 Å and 8 Pt (4 at 2.75 and 4 at 2.77 Å) [cuboctahedron]", "Rh2": "4 Rh (2 at 2.70 and 2 at 2.76 Å) and 8 Pt at 2.75 Å [cuboctahedron]", "Rh3": "8 Pt (2 at 2.68, 4 at 2.72 and 2 at 2.77 Å), 2 Co at 2.71 Å and 2 Rh at 2.76 Å [cuboctahedron]", "Pt1": "6 Rh (2 at 2.68, 2 at 2.75 and 2 at 2.77 Å), 2 Co at 2.70 Å and 4 Pt at 2.72 Å [cuboctahedron]", "Pt2": "1 Co at 2.71 Å, 7 Rh (2 at 2.72, 4 at 2.75 and 1 at 2.77 Å) and 4 Pt (2 at 2.72 and 2 at 2.73 Å) [cuboctahedron]"}, "shortest_distances_of_other_pairs_Å": {"Co–Co": 3.85}, "lowest_mixture_of_other_formulas": [{"formula": "Rh3Pt", "space_group": "I4/mmm", "share_of_atoms": 0.455, "formation_energy_eV_per_atom": -0.023, "structure_is_from": "the Materials Project"}, {"formula": "CoRh2Pt6", "space_group": "Fmmm", "share_of_atoms": 0.341, "formation_energy_eV_per_atom": -0.078, "structure_is_by_analogy": true}, {"formula": "Co2Pt7", "space_group": "Fmmm", "share_of_atoms": 0.204, "formation_energy_eV_per_atom": -0.123, "structure_is_by_analogy": true}], "energy_above_that_mixture_meV_per_atom": 18}, "structure": {"cell": {"a": 3.85, "b": 7.765, "c": 11.558}, "sites": [["Co", "2a", 0, 0, 0], ["Rh", "2d", 0.5, 0, 0.5], ["Rh", "4i", 0, 0, 0.3362], ["Rh", "4j", 0.5, 0, 0.1645], ["Pt", "4h", 0, 0.2562, 0.5], ["Pt", "8l", 0, 0.2469, 0.1661]], "relaxed_in": "r²SCAN", "before_relaxation": {"source": "a calculated one from the Alexandria database", "space_group": "Immm", "cell": {"a": 3.89, "b": 7.773, "c": 11.675}, "sites": [["Co", "2a", 0, 0, 0], ["Rh", "2d", 0.5, 0, 0.5], ["Rh", "4i", 0, 0, 0.3357], ["Rh", "4j", 0.5, 0, 0.1648], ["Pt", "4h", 0, 0.257, 0.5], ["Pt", "8l", 0, 0.2466, 0.1657]]}}, "run_times": {"relaxation_and_ground_state": ["The learned potential PET-OMat, first guess at the structure, which DFT may not use (12 atoms): 7 s on 4 vCPUs (Intel Xeon).", "r²SCAN single point, 2 runs (12 atoms): 21 s (288 k-points, light settings) and 24 s (48 k-points, spin-polarised) on 4 vCPUs (Intel Xeon).", "r²SCAN single point, 11 runs (spin-polarised): from 9 s (12 atoms, 288 k-points, light settings) to 3.9 min (48 atoms, 96 k-points, light settings) on 16 vCPUs, summing to 14 min.", "r²SCAN relaxation, 5 runs (spin-polarised): from 47 s (12 atoms, 288 k-points, 5 steps) to 5.3 min (48 atoms, 60 k-points, 4 steps) on 16 vCPUs, summing to 12 min.", "r²SCAN single point with band energies (12 atoms, 540 k-points, bands at 192 k-points, spin-polarised): 64 s on 16 vCPUs (Intel Xeon).", "r²SCAN single point with density of states (12 atoms, 135 k-points, 1,080-point k-mesh for the density of states, spin-polarised): 24 s on 16 vCPUs (AMD EPYC).", "r²SCAN+SOC single point with density of states (12 atoms, 135 k-points, 1,080-point k-mesh for the density of states): 2.5 min on 16 vCPUs (Intel Xeon).", "Together these used 8.1 vCPU-hours."]}}